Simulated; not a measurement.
{"formula": "Ag2Mo2O7", "space_group": "P-1", "property": "band gap under pressure", "method": {"name": "r²SCAN, from cells of slightly less and more volume with the shape and atoms relaxed, at 0 K", "program": "dft", "known_error": "In our tests of r²SCAN on nine mostly stiff crystals without moments, the gap's dE/d ln V was on average 1.0 eV from the measured one and its dE/dP 7 meV per GPa, though a soft crystal's error per GPa can be many times that."}, "notes": ["The remaining notes are on the crystal's structure and ground state.", "r²SCAN puts Cu's and Ag's filled d levels too high, so such a compound's gap is typically 0.8 to 1.5 eV too narrow, and can close."], "caution": "Some of these results are doubtful; see the notes after them.", "values": {"gap_slope_with_pressure_meV_per_GPa": null, "gap_slope_with_log_volume_eV": null, "least_direct_gap_slope_with_log_volume_eV": null, "hydrostatic_bulk_modulus_GPa": 51.0}, "structure": {"cell": {"a": 6.07, "b": 7.523, "c": 7.672, "alpha": 111.51, "beta": 92.5, "gamma": 113.14}, "sites": [["Ag", "2i", 0.2061, 0.2135, 0.2255], ["Ag", "2i", 0.2266, 0.7286, 0.5428], ["Mo", "2i", 0.2408, 0.7295, 0.0433], ["Mo", "2i", 0.3293, 0.3247, 0.7472], ["O", "2i", 0.075, 0.3789, 0.8928], ["O", "2i", 0.1388, 0.7502, 0.8383], ["O", "2i", 0.1669, 0.0537, 0.6667], ["O", "2i", 0.2501, 0.3902, 0.5647], ["O", "2i", 0.3571, 0.6409, 0.2682], ["O", "2i", 0.374, 0.9904, 0.2174], ["O", "2i", 0.4955, 0.3347, 0.0329]], "relaxed_in": "r²SCAN", "starting_structure": "a measured one from the Crystallography Open Database"}, "ground_state": {"method": "r²SCAN", "program": "dft", "energy_above_hull_meV_per_atom": 0, "band_gap_eV": 2.03, "magnetic_order": "none"}, "notes_on_the_results": {"notes": ["With 2% less and more volume (steps of 0.02 in ln V), and the shape and atoms relaxed, the pressure changes by +1.11 and −0.93 GPa, which is a bulk modulus of 51.0 GPa. Each 1% of volume changes a by −0.02%, b by 0.59% and c by 0.15%, and the angles too.", "The r²SCAN gap changes by −22 meV when squeezed and by +41 meV when stretched. Those make no single slope. The squeezed side alone gives a dE/d ln V of 1.11 eV and the stretched side 2.05, and neither counts as a result.", "The least direct gap changes by −8 meV when squeezed and by +27 meV when stretched. Those make no single slope. The squeezed side alone gives a dE/d ln V of 0.40 eV and the stretched side 1.34, and neither counts as a result."]}, "run_times": {"this_property": ["r²SCAN relaxation in a fixed cell, 11 runs (22 atoms, 150 k-points): from 36 s (4 steps) to 87 s (8 steps) on 16 vCPUs (AMD EPYC), summing to 12 min.", "r²SCAN single point with band energies, 3 runs (22 atoms, 36 k-points, bands at 39 k-points): 7 to 28 s each on 16 vCPUs, summing to 47 s.", "Together these used 3.3 vCPU-hours."]}}